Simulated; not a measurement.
{"series": "Capture at the levels of Ir_Ga in crystalline InGaZnO₄, with Ga and Zn ordered in rows", "what_changes": "the charge", "about": "These values are gathered from the members' own records, and the series may have further members that aren't given here. A pair of members is compared in the methods that have both. The methods disagree on it if two put it in opposite orders, each by more than any stated margin, and it's otherwise too close to tell if one is within that margin. Signs are counted likewise. A percentage is null where the mean size is within the margin. Agreement between methods doesn't show that they're right.", "quantities": [{"quantity": "the level above the valence band, in eV", "methods_and_checks": ["DFT, in supercells of 120 to 224 sites, with the screened hybrid HSE06, r²SCAN with 1/ε∞ of exact exchange (DD-r²SCAN), the middle-range hybrid HISS and plain r²SCAN. Each has its own band edges and its own curves, along the line between the two charges' minima. A small v is a vacancy. HSE06's levels passed their lab check, missing 55 measured ones, mostly in Si, Ge and GaN, by 0.13 eV on average (10% of the gap), while HISS's and r²SCAN's failed it. HSE06's differences within a host missed by 0.14 eV, nearly their own mean size, its only three in oxides were about 0.4 eV too shallow, and no gate oxide or silicon nitride was checked."], "members": [{"member": "(+3/+2)", "note": "It's outside the gap in r²SCAN.", "HSE06": 0.07, "DD-r²SCAN": 0.52, "HISS": 0.32, "r²SCAN": -0.45}, {"member": "(+2/+1)", "note": "Its own record has further notes.", "HSE06": 1.34, "DD-r²SCAN": 1.76, "HISS": 1.69, "r²SCAN": 0.56}, {"member": "(+1/0)", "note": "Its own record has further notes.", "HSE06": 2.2, "DD-r²SCAN": 2.63, "HISS": 2.59, "r²SCAN": 1.4}], "agreement": {"margin": 0.03, "all methods": {"on_each_pair's_order": {"disagree": 0}}, "DD-r²SCAN against HSE06": {"on_each_member's_sign": {"disagree": 0}, "on_each_pair's_order": {"disagree": 0}, "mean_difference": 0.433, "mean_absolute_difference_as_percent_of_the_mean_size": 36.0, "mean_absolute_difference_in_changes_between_members_as_percent_of_their_mean_size": 1.4}, "HISS against HSE06": {"on_each_member's_sign": {"disagree": 0}, "on_each_pair's_order": {"disagree": 0}, "mean_difference": 0.33, "mean_absolute_difference_as_percent_of_the_mean_size": 27.4, "mean_absolute_difference_in_changes_between_members_as_percent_of_their_mean_size": 6.6}, "r²SCAN against HSE06": {"on_each_pair's_order": {"disagree": 0}, "mean_difference": -0.7, "mean_absolute_difference_as_percent_of_the_mean_size": 58.2, "mean_absolute_difference_in_changes_between_members_as_percent_of_their_mean_size": 13.1}}}, {"quantity": "the mean of the two charges' relaxation energies, in eV", "methods_and_checks": ["DFT, in supercells of 120 to 224 sites, with the screened hybrid HSE06, r²SCAN with 1/ε∞ of exact exchange (DD-r²SCAN), the middle-range hybrid HISS and plain r²SCAN. Each has its own band edges and its own curves, along the line between the two charges' minima. A small v is a vacancy. These missed their lab check: 20 in HSE06, mostly in GaN, were too large by 0.17 eV on average (53% of their mean), as an offset and not a factor, though changes within a host were good to 28%."], "members": [{"member": "(+3/+2)", "note": "r²SCAN's rests on an extended curve.", "HSE06": 0.79, "DD-r²SCAN": 0.86, "HISS": 0.93}, {"member": "(+2/+1)", "note": "Its own record has further notes.", "HSE06": 1.21, "DD-r²SCAN": 1.3, "HISS": 1.37}, {"member": "(+1/0)", "note": "Its own record has further notes. r²SCAN's rests on an extended curve.", "HSE06": 1.15, "DD-r²SCAN": 1.24, "HISS": 1.3, "r²SCAN": 0.99}]}, {"quantity": "the classical barrier to capturing an electron, in eV, where the level is in the gap and the curves give one under 2.5", "methods_and_checks": ["DFT, in supercells of 120 to 224 sites, with the screened hybrid HSE06, r²SCAN with 1/ε∞ of exact exchange (DD-r²SCAN), the middle-range hybrid HISS and plain r²SCAN. Each has its own band edges and its own curves, along the line between the two charges' minima. A small v is a vacancy. These missed their lab check: half of 16 in HSE06 were 0.12 to 2.3 eV where the measured activation energy is under 0.09, so a high one doesn't show that the real capture is slow."], "members": [{"member": "(+3/+2)"}, {"member": "(+2/+1)", "note": "Its own record has further notes. HSE06's and r²SCAN's rest on an extended curve.", "HSE06": 0.03, "r²SCAN": 0.01}, {"member": "(+1/0)", "note": "Its own record has further notes. DD-r²SCAN's rests on an extended curve.", "HSE06": 0.02, "DD-r²SCAN": 0.01, "HISS": 0.0}]}, {"quantity": "the classical barrier to capturing a hole, in eV, where the level is in the gap and the curves give one under 2.5", "methods_and_checks": ["DFT, in supercells of 120 to 224 sites, with the screened hybrid HSE06, r²SCAN with 1/ε∞ of exact exchange (DD-r²SCAN), the middle-range hybrid HISS and plain r²SCAN. Each has its own band edges and its own curves, along the line between the two charges' minima. A small v is a vacancy. These missed their lab check: half of 16 in HSE06 were 0.12 to 2.3 eV where the measured activation energy is under 0.09, so a high one doesn't show that the real capture is slow."], "members": [{"member": "(+3/+2)", "DD-r²SCAN": 0.03}, {"member": "(+2/+1)", "note": "Its own record has further notes.", "HSE06": 0.01, "DD-r²SCAN": 0.07, "HISS": 0.03, "r²SCAN": 0.04}, {"member": "(+1/0)", "note": "Its own record has further notes.", "r²SCAN": 0.05}]}]}